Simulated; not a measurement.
{"formula": "Pb(HF)2(AsF6)2", "space_group": "P-1", "property": "relaxed structure and formation energy", "method": {"name": "r²SCAN+rVV10", "program": "dft", "known_error": "On molecular and organic crystals with hydrogen in our tests, none with a Hubbard U, it put 14 formation energies 0.1 eV per atom below their measured enthalpies, and made volumes 5% too small, on average. Its competing phases and elements may have used any of our builds. Put on one zero, their energies agreed within 0.13 meV per atom in nine of ten, but about one magnetic run in fifty ended in another state."}, "notes": ["The values with spin–orbit coupling rest on a further run, with no atom moved. All the others leave it out. In our tests on four compounds of Pb, formation energies lay 0.12 eV per atom below measured enthalpies on average without the coupling, and 0.03 below with it.", "The hull is built from a list of measured and predicted phases of these elements, in the same method. Most of those were relaxed by a learned potential and then loosely by DFT, which in a few left the potential's cell as it was.", "Without spin–orbit coupling, which lowers free atoms of Tl, Pb, Bi and Po, the cohesive energy is too high.", "A label such as F1 counts that element's sites, in the structure's order.", "Our list of phases has no other structure of this formula, so none was compared.", "Without spin–orbit coupling, the gap in r²SCAN+rVV10 of a halide of Tl or Pb is typically about 10% too narrow.", "With spin–orbit coupling a gap in r²SCAN+rVV10 is usually too narrow, so it needn't be nearer the real one than the gap without."], "caution": "Some of these results are doubtful; see the notes after them.", "structure": {"cell": {"a": 4.939, "b": 7.298, "c": 7.568, "alpha": 94.89, "beta": 78.79, "gamma": 76.38}, "sites": [["Pb", "1a", 0, 0, 0], ["As", "2i", 0.3822, 0.3241, 0.259], ["H", "2i", 0.0927, 0.3516, 0.799], ["F", "2i", 0.0797, 0.4268, 0.1764], ["F", "2i", 0.1783, 0.3158, 0.4648], ["F", "2i", 0.1826, 0.2227, 0.8054], ["F", "2i", 0.3403, 0.0969, 0.1784], ["F", "2i", 0.3055, 0.7997, 0.6835], ["F", "2i", 0.4059, 0.6891, 0.9614], ["F", "2i", 0.4322, 0.5413, 0.3203]], "relaxed_in": "r²SCAN+rVV10", "before_relaxation": {"source": "a guess, made by putting other elements into another crystal's structure, and relaxing or resizing it with learned potentials", "space_group": "P-1", "cell": {"a": 5.131, "b": 7.26, "c": 7.917, "alpha": 89.5, "beta": 75.01, "gamma": 77.41}, "sites": [["Pb", "1a", 0, 0, 0], ["As", "2i", 0.3665, 0.2892, 0.2582], ["H", "2i", 0.0836, 0.3762, 0.8025], ["F", "2i", 0.0819, 0.4066, 0.1823], ["F", "2i", 0.1566, 0.2704, 0.4596], ["F", "2i", 0.1776, 0.2503, 0.8131], ["F", "2i", 0.3069, 0.074, 0.1836], ["F", "2i", 0.3403, 0.8471, 0.6906], ["F", "2i", 0.4181, 0.7078, 0.9569], ["F", "2i", 0.4326, 0.4971, 0.3142]]}}, "values": {"formation_energy_eV_per_atom": -2.249, "energy_above_hull_meV_per_atom": 15, "cohesive_energy_eV_per_atom": 3.63, "band_gap_eV": 6.13, "gap_is_direct": false, "least_direct_gap_eV": 6.14, "density_g_per_cm3": 4.03, "volume_Å3_per_atom": 13.56, "magnetic_order": "none", "formation_energy_with_spin_orbit_eV_per_atom": -2.227, "band_gap_with_spin_orbit_eV": 5.86, "least_direct_gap_with_spin_orbit_eV": 5.87, "dimensions_of_bonding": 1, "is_polar": false, "nearest_neighbours_Å": {"H–F": 0.95, "As–F": 1.7, "Pb–F": 2.49}, "neighbours": {"Pb": "8 F at 2.49 to 2.67 Å [distorted PbF₈ cube; 2 more F at 3.16 Å]", "As": "6 F at 1.70 to 1.79 Å [AsF₆ octahedron, angles 85 to 94°]", "H": "1 F at 0.95 Å, facing 1 F at 1.62 Å (F–H···F 171°)", "F1": "1 H at 1.62 Å (bonded to another atom) and 1 As at 1.76 Å", "F2 and F7": "1 As at 1.70 Å", "F3": "1 H at 0.95 Å and 1 Pb at 2.49 Å", "F4, F5 and F6": "1 As at 1.75 to 1.79 Å and 1 Pb at 2.54 to 2.67 Å (As–F–Pb 103 to 132°)"}, "lowest_mixture_of_other_formulas": [{"formula": "Pb(HF)(AsF6)2", "space_group": "Pbcn", "share_of_atoms": 0.895, "formation_energy_eV_per_atom": -2.333, "structure_is_from": "the Materials Project"}, {"formula": "HF", "space_group": "Cmc2_1", "share_of_atoms": 0.105, "formation_energy_eV_per_atom": -1.678, "structure_is_from": "our own calculations"}], "energy_above_that_mixture_meV_per_atom": 15}, "notes_on_the_results": {"notes": ["DFT reaches this structure both by itself and after a learned potential has taken the relaxation's first steps. No distortion of lower symmetry was looked for, except any that an order of spins or orbitals brings, so the crystal may be unstable against one.", "The crystal's relaxation moved far from the starting structure.", "Through its 8 F, Pb shares edges with 2 As, and corners with 2 As. Through its 6 F, As shares an edge with 1 Pb, and a corner with 1 Pb.", "The strongest bonds, judged by their lengths, form chains, and the shortest contact between those is H–F at 1.62 Å. Between atoms other than H it is F–F at 2.56 Å.", "The formation energy is relative to fcc Pb, grey As, H₂ molecules and F₂ molecules.", "No moments survive from a start with parallel spins.", "The band gap is indirect, from a point near k = (−0.29, 0.18, 0.09) to the zone-boundary point k = (0, 0.5, 0). The least direct gap lies at the zone-boundary point k = (0, 0.5, 0). Here k is in the reciprocal axes of the conventional cell."]}, "run_times": {"relaxation_and_ground_state": ["The learned potential PET-MAD, first guess at the structure, which DFT may not use (19 atoms): 17 s on 4 vCPUs (AMD EPYC).", "r²SCAN+rVV10 single point, 2 runs (19 atoms, spin-polarised): 8 s (40 k-points) and 8 s (45 k-points) on 16 vCPUs (AMD EPYC).", "r²SCAN+rVV10 single point (19 atoms, 24 k-points): 14 s on 4 vCPUs (Intel Xeon).", "r²SCAN+rVV10 relaxation, 4 runs (19 atoms): from 4 s (24 k-points, 2 steps) to 18 s (40 k-points, 11 steps) on 16 vCPUs (AMD EPYC), summing to 48 s.", "r²SCAN+rVV10 single point with band energies, 2 runs (19 atoms, 45 k-points): 7 s (bands at 37 k-points) and 10 s (bands at 147 k-points) on 16 vCPUs (AMD EPYC).", "r²SCAN+rVV10+SOC single point with band energies, 2 runs (19 atoms, 24 k-points): 12 s (bands at 14 k-points) and 12 s (with a search for the band edges over many further k-points) on 16 vCPUs (AMD EPYC).", "Together these used 30 vCPU-minutes."]}}